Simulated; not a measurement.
{"formula": "InSn4Se5", "space_group": "Immm", "property": "optical response and colour of a metal", "method": {"name": "r²SCAN+rVV10", "program": "dft", "known_error": "In our tests on 21 metals, its reflectance near 633 nm missed the measured one by 4 percentage points in the median, but by 19 to 28 in copper, TiN and AuAl₂, and in an earlier test by 38 in VN."}, "notes": ["The spectrum is that of independent particles, without local fields or spin–orbit coupling. The free electrons' damping isn't calculated, but taken as 0.1 eV. The transitions between bands are smeared by 0.1 eV, and their lifetimes, which would smooth peaks and dips, are left out.", "A reflectance is a flat surface's at normal incidence, and the colour is that of its mirror reflection in daylight. They and ε are means over polarisations. The film is free-standing and has that mean ε, and the sunlight is AM1.5G. The sphere is far smaller than the wavelength, and a value for a range is a mean over photon energy.", "The lowest plasmon is taken as the first energy at which ε₁ rises through zero with an ε₂ under 2, or under 5 if that zero is sharp. The strongest peak of energy loss can lie far higher. Over 8 eV ε₁ often grazes zero, so the plasmon can be many eV wide, and another zero could have counted. Its energy hasn't been tested against measurement."], "structure": {"cell": {"a": 4.237, "b": 5.945, "c": 20.992}, "sites": [["In", "2a", 0, 0, 0], ["Sn", "4i", 0, 0, 0.1985], ["Sn", "4i", 0, 0, 0.3999], ["Se", "2d", 0.5, 0, 0.5], ["Se", "4j", 0.5, 0, 0.0983], ["Se", "4j", 0.5, 0, 0.2988]], "relaxed_in": "r²SCAN+rVV10", "starting_structure": "a calculated one from the Alexandria database"}, "values": {"unscreened_plasma_energy_of_free_electrons_eV": 2.55, "least_unscreened_plasma_energy_over_polarisations_eV": 2.37, "polarisation_of_plasmon_and_onset": "along b", "lowest_plasmon_eV": 15.33, "interband_onset_eV": 0.35, "reflectance_percent": {"450 nm": 66, "550 nm": 59, "633 nm": 55, "650 nm": 55}, "permittivity_at_633_nm": {"ε1": 15, "ε2": 29}, "interband_ε2": {"0.5 eV": 7.7, "0.75 eV": 39, "1 eV": 21, "1.25 eV": 21, "1.5 eV": 24, "2 eV": 30, "3 eV": 17, "5 eV": 4.7}, "colour_CIELAB": {"L*": 81, "a*": -1, "b*": -5, "C*": 5}, "sunlight_absorbed_by_an_opaque_piece_percent": 44, "daylight_through_a_10_nm_film_percent": 12, "width_of_hyperbolic_range_eV": 0.0, "absorption_of_a_small_sphere_in_water_um2_per_um3": {"400 to 700 nm": 9.2, "700 to 1350 nm": 3.3}, "mean_interband_ε2_from_800_to_2500_nm": 24}, "ground_state": {"method": "r²SCAN+rVV10", "program": "dft", "energy_above_hull_meV_per_atom": 64, "magnetic_order": "none"}, "notes_on_the_results": {"notes": ["The free electrons' plasma energy is 2.55 eV (2.4 along a, 2.8 along b and 2.5 along c). The plasmon is given for light polarised along b, where the crystal conducts best. That polarisation's ε₁ first rises through zero at 0.42 eV, but with an ε₂ of 12 that is too damped to count as a plasmon. The lowest zero that is sharp, or has little loss, is the plasmon at 15.33 eV. By axis, the lowest plasmons are: 7.19 eV (a zero at 0.34 eV is too damped) along a, none under 8 eV (a zero at 0.42 eV is too damped) along b and none under 8 eV (a zero at 0.37 eV is too damped) along c.", "Up to 8 eV, the mean ε₂ of the transitions between bands has local peaks of 39 at 0.8 eV, 35 at 2.4 eV and 5.1 at 7.4 eV. For light polarised along b, the ε₂ of the transitions between bands first reaches 1 at 0.35 eV. A clear window, in which it stays under 1 just above the plasmon, is looked for only where the plasmon lies under 5 eV.", "At 633 nm, depending on the polarisation, it reflects 58% along a, 54% along b and 54% along c, a contrast of 4 points.", "The absorption of a small sphere of it in water has no strong, clear peak between 0.5 and 5 eV, but rises to 108 μm² per μm³ by 5 eV. The sphere's plasmon needs ε₁ near −3.5 and a small ε₂.", "From 7.18 eV to 7.37 eV, ε₁ is negative for one polarisation and positive for another, and that is the widest of several such stretches. But to count as hyperbolic it has to be larger in size than ε₂ in both, and no such range is 0.05 eV wide. Within that stretch it comes nearest at 7.32 eV, where ε is 0.36 + 4.3i along a, −0.34 + 4.7i along b and 0.11 + 4.6i along c."]}, "run_times": {"this_property": ["r²SCAN+rVV10 single point with independent-particle optics (10 atoms, 288 k-points, 144-point k-mesh for the optics, 148 bands, k·p interpolation between the k-points): 44 s on 16 vCPUs (AMD EPYC)."]}}